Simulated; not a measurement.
{"formula": "ScInS3", "space_group": "Cmc2_1", "property": "point defect", "of": {"defect": "F on S's site", "site": ["S", "4a", 0, 0.0602, 0.7466]}, "method": {"name": "r²SCAN+rVV10 supercell at one k-point, searched from several starting structures in PBEsol, corrected for its size, and set against HSE06's band edges", "program": "VASP 6.6.1, with our DFT code for the band edges and the permittivity, and pydefect 0.10.1 for the correction"}, "notes": ["Charges from +1 to −1 were calculated, in a supercell of 50 atoms whose images lie 10.0 Å apart. There, at one mean-value k-point, away from Γ, VASP relaxed 13 defect structures with PBEsol, and then, with r²SCAN+rVV10, the best at each charge that the defect held. A relaxation stops, often at its first step in the second functional, once it is predicted to gain under 4 meV more in the first or 8 meV in the second, and that gain is counted. One that runs out of steps may have up to 50 meV left. The size correction (after Kumagai and Oba) uses a static permittivity of 7.9 to 15.0 by axis. Of three sites it is on the one that is lowest at a charge of +1, by 0.13 and 0.24 eV in PBEsol. Its other charges were started only there, and on another site its levels may differ.", "The remaining notes are on the crystal's structure and ground state.", "The gap in r²SCAN+rVV10 is typically 20 to 30% too narrow, by our tests."], "caution": "Some of these results are doubtful; see the notes after them.", "structure": {"cell": {"a": 3.87, "b": 19.009, "c": 6.332}, "sites": [["Sc", "4a", 0, 0.1698, 0], ["In", "4a", 0, 0.3897, 0.0615], ["S", "4a", 0, 0.0602, 0.7466], ["S", "4a", 0, 0.2738, 0.2669], ["S", "4a", 0, 0.3924, 0.682]], "relaxed_in": "r²SCAN+rVV10", "starting_structure": "a calculated one from the Alexandria database"}, "values": {"host_band_gap_eV": 2.67, "stable_charges": [1, -1], "transition_levels": [{"charges": "+1/-1", "above_valence_band_eV": 1.66, "below_conduction_band_eV": 1.01}], "formation_energy_with_fermi_level_at_valence_band_top_eV": {"+1": -0.14, "-1": 3.18}, "formation_energy_with_fermi_level_in_mid_gap_eV": 1.2, "growth_for_these_energies": {"favours_the_defect": "most", "chemical_potentials_from_elements_at_0_K_eV": {"F": -4.38, "S": -1.04}, "in_equilibrium_with": ["the phases into which the crystal would decompose, in its place", "solid In₂S₃ from the Materials Project", "solid Sc₂S₃ from the Materials Project", "solid ScF₃ from the Materials Project", "solid InS from the Materials Project"]}}, "ground_state": {"method": "r²SCAN+rVV10", "program": "our DFT code", "energy_above_hull_meV_per_atom": 52, "magnetic_order": "none"}, "notes_on_the_results": {"notes": ["Aligned by the mean electrostatic potential, HSE06's valence-band top lies 0.35 eV below r²SCAN+rVV10's, and its conduction-band bottom 0.33 eV above r²SCAN+rVV10's, whose gap is 2.00 eV with the supercell's settings. Unless it is said below, a deep level stays put while those edges move, so its depth changes by that edge's shift.", "The level (+1/−1) takes more than one electron at once (negative U), and there the charge 0 lies 0.23 eV higher with its electron self-trapped (and its self-interaction taken out).", "At a charge of +1, it has 1 Sc at 2.20 Å and 2 In at 2.32 Å, where S had 2 In at 2.45 Å and 1 Sc at 2.63 Å, and lies 1.0 Å off the site. At a charge of −1, it has 1 Sc at 1.99 Å and 2 In at 2.50 Å, where S had 2 In at 2.45 Å and 1 Sc at 2.63 Å, and lies 0.8 Å off the site.", "These energies put the crystal 52 meV per atom above its competing phases of other formulas, so it is taken as level with them, which narrows the chemical potentials' range or fixes them.", "The following capture's numbers are only for information, and aren't settled, since one of its two states is never stable. At a charge of 0 the defect can capture a hole from the valence-band top, which frees 1.88 eV. The atoms then move, by 9.1 amu^½ Å in mass-weighted distance, and give 0.89 eV to phonons, so the emission peaks at 0.99 eV. Of that relaxation, 0.15 eV is the correction for the cell's size, mostly for the ions' polarisation beyond it. The motion and its forces are only those within the cell. By the forces that set off that motion, the phonons' mean energy is 26 meV, and so the Huang–Rhys factor is 34. That makes the band 0.36 eV wide at half its height in the cold, and 0.53 eV at 300 K. The two states' parabolas cross 0.28 eV up, which is the classical barrier to capture without light. Any error in HSE06's gap passes into these energies. This capture is at the level (+1/0), 1.88 eV above the valence-band top and 0.79 eV below the conduction-band bottom. That isn't among the levels above, since the state at a charge of 0 misses being stable by 0.23 eV where it comes nearest. In that state the electron traps itself. 40% of its orbital is on one In, with 20% in all on two S and 7% on one Sc, up to 4.3 Å away. The In's bond to F, of 2.31 Å, lengthens by 0.19 Å, and its 3 bonds to S, of 2.36 to 2.47 Å, lengthen by between 0.07 and 0.25 Å. The In moves 0.62 Å relative to those neighbours.", "With the Fermi level at the valence-band top, the formation energy is 1.75 eV at a charge of 0. By these runs that charge is never stable.", "F₂ is taken as no richer than at 1000 K and 1 bar, and all else is at 0 K. With the Fermi level less than 0.14 eV above the valence-band top its energy is below zero, so it would form until it had pushed the Fermi level back. No growth is in equilibrium with so unstable a crystal. Its own atoms' chemical potentials are on average 0.05 eV higher than those that are used, and one element's may be many times that, which would shift the formation energies, but not the levels.", "Only the nearest neighbours are listed, so longer bonds may be left out. HSE06 often makes so wide a gap too narrow, by a few tenths of an eV or, in the widest, by over 2 eV, so levels may lie further from one edge or both than is given, and one just inside the true gap may be missed. The edges' error also passes into the formation energies of charged states, and of those with a shallow or localised carrier."], "on_the_method": {"known_error": "Twenty donors' levels were 0.15 eV from measured ones on average, but the seven deeper than 0.1 eV were 0.4 off and the worst 1.4; formation energies were 0.5 eV off for Schottky and Frenkel pairs, nearly all in halides, and a like calculation of neutral oxygen vacancies was 0.8 eV off."}}, "run_times": {"this_property": ["Our DFT code, r²SCAN single point, 2 runs (10 atoms): 6 s (36 k-points) and 12 s (200 k-points) on 4 vCPUs (AMD EPYC).", "Our DFT code, r²SCAN single point with band energies, 2 runs (10 atoms, 36 k-points): 6 s (bands at 14 k-points) and 23 s (bands at 62 k-points) on 4 vCPUs (AMD EPYC).", "Our DFT code, HSE06 single point with band energies (10 atoms, 36 k-points, bands at 1 k-point): 43 s on 16 vCPUs (AMD EPYC).", "Our DFT code, r²SCAN single point with band energies (10 atoms, 135 k-points, bands at 4 k-points): 14 s on 4 vCPUs (AMD EPYC).", "Our DFT code, r²SCAN DFPT Γ-point phonons, permittivity and Born charges with their ground state (10 atoms, 60 k-points, further k-points of its own for the field's response): 54 s on 16 vCPUs (AMD EPYC).", "pydefect, finite-size charge corrections, 16 runs: 2 to 4 s each on 4 vCPUs (AMD EPYC), summing to 42 s.", "Its runs, timed or not, include those on the perfect crystal, and any on an element, but not those behind its hull of competing phases."]}}